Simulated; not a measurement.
{"material": "amorphous Si₅₀Al₂₅P₂₅ oxide", "nominal_atomic_percent": {"Al": 8.33, "O": 66.67, "P": 8.33, "Si": 16.67}, "how_its_cells_were_made": "The learned potential PET-MAD-S 1.6 cooled 6 melts of about 96 atoms (starting temperature 4000 to 4500 K) at 87 to 98 K/ps, with its pressure corrected to DFT's, to 45% of their starting temperature, and then to 300 K in a few ps. VASP, in r²SCAN+rVV10 without spin, then relaxed each glass's atoms and volume at 0 K. Springs kept the hot anions from pairing. So fast a quench leaves more disorder than a real glass has, and the composition may really crystallise or unmix.", "cells": 6, "density": {"method": "The volume that VASP's r²SCAN+rVV10 gave after the learned potential's quench.", "known_error": "It was 4% from the measured density (root mean square) in 45 oxide glasses and dense films.", "g_per_cm3": 2.41}, "thermal_conductivity": {"method": "Calculated by the harmonic theory of Allen and Feldman, in r²SCAN+rVV10 without spin, by our plane-wave PAW DFT code. That relaxed each cell's atoms again at its volume, to 0.003 eV/Å, and found its force constants by perturbation theory, at 500 eV and Γ. They were interpolated to 4×4×4 wavevectors, with the long-ranged forces of the Born charges. A mode's diffusivity sums its couplings to the others by the heat flux, and we gave that sum's delta function a Gaussian's standard deviation of 1.5 to 1.6 meV, which is four spacings of the lower half of the modes. The modes have Bose–Einstein statistics, and the structure is frozen at every temperature. Anharmonicity, the long free paths of sound waves, any electrons' heat and a film's interfaces are left out.", "known_error": "It usually reads low, and it failed its check on films. For about 55 bulk oxide glasses at room temperature, it gave a median 0.8 of the measured value, and 0.65 to 1.1 for eight in ten. About a quarter of those were measured as diffusivities, which we multiplied by our own heat capacities. For 19 oxide and nitride films the median was 0.8 too, but that range was 0.5 to 1.6, and it predicted the changes between one laboratory's films no better than assuming none. In–Zn and In–Ga–Zn oxides read 0.45 to 0.75, and no oxide of Hf or Zr could be checked. Other temperatures are nearly unchecked, and the cold values can be much lower still, as Si₃N₄'s was at 100 K.", "numerical_tests": "In tests on three to fourteen oxide cells each, other k-points, a higher cutoff or HSE06 moved the value at 300 K by under 2%. Twice the atoms moved Al₂O₃'s by 2%, and SiO₂'s by −1 ± 8%. VASP's force constants, with our own sum, agreed within 3% in two cells.", "at_300_k_w_per_m_k": 0.864, "its_standard_error_over_the_cells": 0.02, "by_cell_at_300_k_w_per_m_k": {"1": 0.86, "2": 0.929, "3": 0.792, "4": 0.882, "5": 0.854, "6": 0.868}, "thermal_diffusivity_at_300_k_mm2_per_s": 0.486, "by_temperature_w_per_m_k": {"100 K": 0.437, "150 K": 0.602, "200 K": 0.717, "250 K": 0.801, "300 K": 0.864, "400 K": 0.951, "500 K": 1.01, "600 K": 1.04}}, "minimum_thermal_conductivity": {"method": "Cahill and Pohl's formula, for comparison, with the speeds of sound from Voigt's averages of VASP's r²SCAN+rVV10 elastic constants. For those a learned potential proposed how the ions follow a strain.", "known_error": "For about 75 oxides and nitrides, the value at 300 K was a median 1.0 times the measured one, and 0.7 to 1.6 for eight in ten. Such cells' Young's moduli average about a fifth under the measured ones, so the speeds are probably a tenth low.", "longitudinal_and_transverse_speeds_km_per_s": [5.58, 3.41], "at_300_k_w_per_m_k": 1.0, "at_high_temperature_w_per_m_k": 1.2}, "thermodynamics": {"method": "Our harmonic sums over the same r²SCAN+rVV10 modes of our DFT code, at constant volume.", "known_error": "They weren't checked against measurements. They leave out anharmonicity, expansion, the glass transition and the configurational entropy.", "heat_capacity_j_per_g_k": {"100 K": 0.264, "150 K": 0.415, "200 K": 0.543, "250 K": 0.65, "300 K": 0.74, "400 K": 0.877, "500 K": 0.97, "600 K": 1.03}, "vibrational_entropy_at_300_k_j_per_k_and_mole_of_atoms": 14.3, "zero_point_energy_mev_per_atom": 103.0}, "vibrations": {"method": "Our sums over the same harmonic r²SCAN+rVV10 modes and Allen–Feldman diffusivities of our DFT code, with the cells pooled. A participation ratio is 1 where all atoms share a mode's energy equally.", "known_error": "They weren't checked against measurements. In four cells of various glasses, VASP's wavenumbers agreed within about 5 cm⁻¹ (root mean square). So small a cell describes the lowest band poorly, and overstates a localised mode's participation ratio.", "columns": ["per cent of the modes", "their mean diffusivity in mm²/s", "per cent of the conductivity at 300 K", "their mean participation ratio at Γ", "per cent of the infrared intensity at Γ, by the Born charges of every cell"], "by_wavenumber_per_cm": {"0 to 100": [6.1, 0.912, 18.9, 0.49, 0.1], "100 to 200": [11.6, 0.729, 27.8, 0.5, 0.4], "200 to 300": [12.1, 0.549, 20.3, 0.47, 1.5], "300 to 400": [12.7, 0.399, 13.8, 0.46, 4.9], "400 to 500": [11.6, 0.292, 8.1, 0.43, 10.8], "500 to 600": [6.7, 0.277, 3.7, 0.38, 4.8], "600 to 700": [6.3, 0.289, 2.9, 0.34, 4.6], "700 to 800": [7.3, 0.217, 2.0, 0.29, 5.3], "800 to 900": [4.1, 0.109, 0.5, 0.17, 4.4], "900 to 1000": [2.4, 0.059, 0.1, 0.07, 8.3], "1000 to 1100": [7.7, 0.165, 0.7, 0.18, 31.8], "1100 to 1200": [7.6, 0.236, 0.8, 0.21, 16.9], "1200 to 1300": [3.4, 0.244, 0.3, 0.14, 5.2], "1300 to 1400": [0.6, 0.052, 0.0, 0.04, 1.1]}}, "dielectric_response": {"method": "Perturbation theory in r²SCAN+rVV10 by our DFT code, on a shifted 2×2×2 mesh, with the ions' part from the harmonic modes at Γ. One soft mode can dominate that part in a cell, so these are medians over every cell.", "known_error": "These weren't themselves checked against measurements. In 356 oxide cells both constants were a median 2% above those of a method in VASP, whose static constant erred by about 25% against measured oxides. That one was 1.6 to 1.8 times too high for five of nine films with much La or Zr, and only 0.4 to 0.6 of the four highest measured constants, those of Nb₂O₅, SrTa₂O₆, LaLuO₃ and a bismuth borate.", "electronic_dielectric_constant": 2.24, "static_dielectric_constant": 4.42, "mean_born_charges_e": {"Al": 2.78, "O": -1.58, "P": 3.47, "Si": 3.22}}, "run_times": ["r²SCAN+rVV10 relaxation, perturbation theory with a field and Allen–Feldman sums in our DFT code, 6 runs (96 to 99 atoms): 345 to 440 s each on 16 vCPUs (AMD EPYC)."]}